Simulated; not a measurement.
{"layers_of": "NO", "formula": "NO", "series": "Only the coverage changes.", "face": "tetragonal MoSi₂(110)", "about": "Part of a network of reactions for the thermal atomic layer deposition of MoSi2 on itself. The slab was cut from the crystal at rev-vdW-DF2's lattice (a = 3.215, c = 7.867 Å), and is 6.8 Å thick, with its lowest 50% of atoms held and Mo and Si outermost. In rev-vdW-DF2 its surface energy is 8% above that of the lowest face that was tried, (112), at chemical potentials midway between those of the film's equilibria with its two neighbouring solids. In rev-vdW-DF2's tests of this slab with Cl, CO and an adatom, a finer k-mesh than the energies' moved an energy of adsorption by up to 0.005 eV (0.2%), a wider cell (where the site was the same) by 0.007 eV (0.3%), and more held layers by 0.04 eV (2.1%), where the percentages are of those energies' mean size. The film is taken to be this form of the crystal, though it may grow in another, or be amorphous.", "method": "Plane-wave PAW DFT in our DFT code. rev-vdW-DF2 made the structures and vibrations, from starts that learned potentials proposed, and r²SCAN+rVV10, optB88-vdW and RPBE are single points on those structures. optB88-vdW is close kin to rev-vdW-DF2, so their agreement shows little. RPBE has no dispersion, so it binds large fragments too weakly, to the slab and to each other. A star marks what is adsorbed. Energies are electronic, with no zero-point energy unless they say so. PET-MAD ran with D3 dispersion. The slab is Mo28Si56, with its lowest 42 atoms held, in a cell of 1.25 nm² by 22.5 Å, with a dipole correction. Its k-mesh is 2×2 shifted for structures and 3×3 for energies, which are extrapolated from a Gaussian smearing of 0.2 eV. Each energy had a search for lower electronic states. rev-vdW-DF2's also tested for a magnet, and the other methods have spin only where it found one. Each layer is the lowest that was found with every copy whole and touching the slab, and with no atom of the slab over about 1.8 Å from its site. It has to repeat with the cell, so an order that doesn't fit is missed. Copies may not come within bonding distance, of about 1.25 single bonds, except by metal, Si or B atoms, or as bare P. Nothing here tests a layer against breaking up, or against a compound of the film.", "known_errors": ["Against 9 binding energies of H, O and small molecules on Ru, Rh and Ir, derived from measurements, the mean absolute error was 0.33 eV (29% of the mean size) in rev-vdW-DF2, 0.49 (43%) in r²SCAN+rVV10, 0.33 (29%) in optB88-vdW and 0.29 (25%) in RPBE. In rev-vdW-DF2, all of them were too strong. RPBE's error is mostly that of NH₃ and two alkanes, which it binds too weakly or not at all. In rev-vdW-DF2, 7 differences between them of over 0.2 eV (0.61 on average) were 25% off, and 100% had the right sign. So rev-vdW-DF2 missed our pass mark (0.2 eV and 25%, with differences under 50% off and 85% right in sign). Trends between faces are barely tested. No measured case had a halogen, a precursor or a large ligand, or was on Mo or a compound.", "Against the 7 densest layers seen in vacuum on Ru and Rh, the mean absolute error was 0.10 of a layer (17% of the mean size) in rev-vdW-DF2, 0.14 (23%) in r²SCAN+rVV10, 0.10 (17%) in optB88-vdW and 0.08 (14%) in RPBE. Ours end where one more molecule binds by under 30 kT, partly at assumed temperatures, and Cl's and Br's were 56% and 31% too dense in rev-vdW-DF2, though slow sticking may limit the measured ones. Against 2 measured falls of binding with coverage on Ru, the mean absolute error was 0.18 eV (41% of the mean size) in rev-vdW-DF2, 0.15 (34%) in r²SCAN+rVV10, 0.18 (40%) in optB88-vdW and 0.07 (16%) in RPBE. So rev-vdW-DF2 met our pass mark (20% in the layers, and 0.2 eV and 50% in the falls). No measured case was of a large ligand, or on Mo or a compound.", "For 42 random fragments and faces, a search twice as long from another seed differed by 0.010 eV a copy on average over 216 counts (4% of their mean change with coverage), and 0.24 at worst, where no atom of the slab had moved by over 0.8 Å. Where one had, it was 0.037 eV a copy on average over 69 counts (11% of their mean change with coverage), and 0.23 at worst.", "In 54 random cases with no spin in the narrower cells, VASP's r²SCAN+rVV10 gave the changes in a copy's mean energy with coverage within 0.011 eV of this program's on average (2.4% of their mean size), and 0.05 eV at worst."], "search": "At each count the learned potential PET-MAD began 64 to 112 relaxations, of ordered and random arrangements and of changes to the lowest. Another learned potential also ranked the lowest, with short anneals. DFT relaxed up to 4 of each count, and a lower one may exist.", "reaction": "NO(g) → NO*", "how_to_read": "A further copy's energy is the mean for those added since the row before. Structures have z from the clean slab's highest atom. Only the last listed copy vibrates, with everything else still, and it needn't be a typical one.", "clean_face_in_rev-vdW-DF2": {"sides_Å": [[12.02, 0.0], [-6.0, 10.42]], "repeats_of_its_smallest_cell": 7, "work_function_eV": 4.45, "highest_atoms_Å": "Si -1.30 7.20 -2.26; Si -4.73 10.17 -2.26; Si 2.13 4.22 -2.26; Si 2.99 8.68 -2.26; Si 5.56 1.24 -2.26; Si 6.42 5.71 -2.26; Si 9.86 2.73 -2.26; Si 0.45 9.17 -2.26; Si 3.02 1.73 -2.26; Si 3.88 6.20 -2.26; Si 10.75 0.25 -2.26; Si 7.31 3.22 -2.26; Si -3.84 7.69 -2.26; Si -0.41 4.71 -2.26; Mo -2.14 9.67 -2.31; Mo 0.43 2.23 -2.31; Mo 1.29 6.70 -2.31; Mo 8.16 0.74 -2.31; Mo 4.72 3.72 -2.31; Mo 5.58 8.19 -2.31; Mo -3.00 5.21 -2.31; Si -0.90 9.43 0.00; Si 1.68 1.99 0.00; Si 2.54 6.45 0.00; Si 9.40 0.50 0.00; Si 5.97 3.48 0.00; Si 6.83 7.94 0.00; Si -1.76 4.97 0.00; Si 0.04 6.94 0.00; Si -3.39 9.92 0.00; Si 3.48 3.96 0.00; Si 4.34 8.43 0.00; Si 6.91 0.99 0.00; Si 7.77 5.45 0.00; Si -0.82 2.48 0.00; Mo -2.57 7.44 -0.11; Mo 0.00 0.00 -0.11; Mo 0.86 4.46 -0.11; Mo 1.72 8.93 -0.11; Mo 4.29 1.49 -0.11; Mo 5.15 5.95 -0.11; Mo 8.59 2.98 -0.11"}, "layers": [{"copies": 1, "per_nm²": 0.8, "each_further_copy_eV": {"rev-vdW-DF2": -3.18, "r²SCAN+rVV10": -3.27, "optB88-vdW": -3.19, "RPBE": -2.31, "range": "0.96 eV, 32% of their mean size (0.09 eV without RPBE)", "signs": "agree"}, "in_rev-vdW-DF2": {"copies_by_their_bonds": {"N to 1 Mo and 1 Si; O to 1 Mo and 1 Si": 1}, "bonds_to_the_slab_Å": {"N–Mo": "2.06", "N–Si": "1.81", "O–Mo": "2.15", "O–Si": "1.81"}, "mean_bader_charge_e": -1.9, "work_function_eV": 4.69, "largest_move_of_a_slab_atom_Å": 0.29, "the_last_copy's_wavenumbers_cm-1": "296 333 411 470 558 625", "structure_Å": "N 4.99 9.30 1.33; O 6.46 8.92 1.40"}}, {"copies": 3, "per_nm²": 2.4, "each_further_copy_eV": {"rev-vdW-DF2": -2.92, "r²SCAN+rVV10": -2.78, "optB88-vdW": -2.87, "RPBE": -2.41, "range": "0.51 eV, 19% of their mean size (0.14 eV without RPBE)", "signs": "agree"}, "mean_of_all_copies_eV": {"rev-vdW-DF2": -3.01, "r²SCAN+rVV10": -2.94, "optB88-vdW": -2.98, "RPBE": -2.37}, "in_rev-vdW-DF2": {"copies_by_their_bonds": {"N to 1 Mo": 2, "N to 1 Mo and 1 Si; O to 1 Mo and 1 Si": 1}, "bonds_to_the_slab_Å": {"N–Mo": "1.86 to 2.06", "N–Si": "1.81", "O–Mo": "2.15", "O–Si": "1.81"}, "to_the_nearest_other_copy_Å": "4.73 to 4.95", "mean_bader_charge_e": -0.94, "work_function_eV": 5.21, "largest_move_of_a_slab_atom_Å": 0.26, "the_last_copy_is_bonded": "N to 1 Mo", "the_last_copy's_wavenumbers_cm-1": "58 60 444 463 470 1703", "structure_Å": "N 1.63 8.97 1.89; O 1.57 9.02 3.07; N -0.15 3.35 1.34; O 1.31 2.96 1.40; N 5.24 5.92 1.87; O 5.31 5.90 3.05"}}, {"copies": 7, "per_nm²": 5.6, "each_further_copy_eV": {"rev-vdW-DF2": -2.44, "r²SCAN+rVV10": -2.37, "optB88-vdW": -2.42, "RPBE": -1.72, "range": "0.72 eV, 32% of their mean size (0.07 eV without RPBE)", "signs": "agree"}, "mean_of_all_copies_eV": {"rev-vdW-DF2": -2.69, "r²SCAN+rVV10": -2.62, "optB88-vdW": -2.66, "RPBE": -2.0}, "in_rev-vdW-DF2": {"copies_by_their_bonds": {"N to 1 Mo": 4, "N to 1 Mo and 1 Si; O to 1 Mo and 1 Si": 3}, "bonds_to_the_slab_Å": {"N–Mo": "1.85 to 2.13", "N–Si": "1.80", "O–Mo": "2.18 to 2.19", "O–Si": "1.81 to 1.85"}, "to_the_nearest_other_copy_Å": "2.71 to 3.47", "mean_bader_charge_e": -0.97, "work_function_eV": 5.38, "largest_move_of_a_slab_atom_Å": 0.25, "the_last_copy_is_bonded": "N to 1 Mo", "the_last_copy's_wavenumbers_cm-1": "63 69 458 471 474 1729", "structure_Å": "N 1.04 1.24 1.37; O -0.34 1.61 1.52; N -2.54 7.32 1.93; O -2.51 7.22 3.10; N 4.29 1.59 1.89; O 4.28 1.64 3.06; N 7.57 1.84 1.35; O 8.97 1.47 1.43; N 4.97 9.15 1.38; O 6.37 8.80 1.47; N 1.67 8.99 1.89; O 1.66 9.07 3.06; N 5.18 5.99 1.91; O 5.18 6.08 3.08"}}, {"copies": 8, "per_nm²": 6.4, "each_further_copy_eV": {"rev-vdW-DF2": -2.15, "r²SCAN+rVV10": -1.76, "optB88-vdW": -2.14, "RPBE": -2.04, "range": "0.39 eV, 19% of their mean size (0.39 eV without RPBE)", "signs": "agree"}, "mean_of_all_copies_eV": {"rev-vdW-DF2": -2.62, "r²SCAN+rVV10": -2.51, "optB88-vdW": -2.59, "RPBE": -2.0}, "in_rev-vdW-DF2": {"copies_by_their_bonds": {"N to 1 Mo": 6, "N to 1 Mo and 1 Si; O to 1 Mo and 1 Si": 2}, "bonds_to_the_slab_Å": {"N–Mo": "1.85 to 2.10", "N–Si": "1.79", "O–Mo": "2.19", "O–Si": "1.81"}, "to_the_nearest_other_copy_Å": "2.95 to 3.44", "mean_bader_charge_e": -0.75, "work_function_eV": 5.38, "largest_move_of_a_slab_atom_Å": 0.22, "the_last_copy_is_bonded": "N to 1 Mo", "the_last_copy's_wavenumbers_cm-1": "62 64 430 466 468 1712", "structure_Å": "N 8.52 2.95 1.92; O 8.48 2.93 3.10; N -2.61 7.44 1.96; O -2.64 7.45 3.14; N 5.22 5.97 1.92; O 5.26 5.99 3.10; N 1.66 8.80 1.91; O 1.62 8.66 3.08; N 1.91 5.71 1.39; O 0.52 6.08 1.51; N -0.19 3.22 1.38; O 1.20 2.85 1.50; N 0.06 0.13 1.91; O 0.10 0.27 3.08; N 4.33 1.48 1.96; O 4.36 1.47 3.14"}}, {"copies": 10, "per_nm²": 8.0, "each_further_copy_eV": {"rev-vdW-DF2": -1.87, "r²SCAN+rVV10": -2.1, "optB88-vdW": -1.84, "RPBE": -0.48, "range": "1.62 eV, 103% of their mean size (0.26 eV without RPBE)", "signs": "agree"}, "mean_of_all_copies_eV": {"rev-vdW-DF2": -2.47, "r²SCAN+rVV10": -2.43, "optB88-vdW": -2.44, "RPBE": -1.7}, "in_rev-vdW-DF2": {"copies_by_their_bonds": {"N to 1 Mo and 1 Si; O to 1 Mo and 1 Si": 6, "N to 1 Mo": 4}, "bonds_to_the_slab_Å": {"N–Mo": "1.86 to 2.10", "N–Si": "1.79 to 1.80", "O–Mo": "2.17 to 2.19", "O–Si": "1.83 to 1.85"}, "to_the_nearest_other_copy_Å": "2.62 to 3.11", "mean_bader_charge_e": -1.16, "work_function_eV": 5.47, "largest_move_of_a_slab_atom_Å": 0.22, "the_last_copy_is_bonded": "N to 1 Mo", "the_last_copy's_wavenumbers_cm-1": "76 80 457 469 476 1754", "structure_Å": "N 4.11 4.68 1.33; O 5.49 4.33 1.46; N 7.54 1.75 1.38; O 8.92 1.40 1.51; N 1.37 2.91 1.36; O -0.04 3.10 1.50; N -6.02 10.38 1.87; O -6.01 10.35 3.04; N 1.73 8.97 1.87; O 1.72 8.99 3.04; N -2.60 7.34 1.88; O -2.62 7.21 3.04; N 0.35 6.02 1.36; O 1.76 5.83 1.50; N 9.63 4.25 1.33; O 8.25 4.60 1.46; N 6.20 7.18 1.38; O 4.81 7.53 1.51; N -1.68 12.01 1.88; O -1.66 12.13 3.04"}}, {"copies": 11, "per_nm²": 8.8, "each_further_copy_eV": {"rev-vdW-DF2": -0.91, "r²SCAN+rVV10": -0.84, "optB88-vdW": -0.92, "RPBE": -0.14, "range": "0.78 eV, 111% of their mean size (0.08 eV without RPBE)", "signs": "agree"}, "mean_of_all_copies_eV": {"rev-vdW-DF2": -2.33, "r²SCAN+rVV10": -2.28, "optB88-vdW": -2.3, "RPBE": -1.56}, "in_rev-vdW-DF2": {"copies_by_their_bonds": {"N to 1 Mo and 1 Si; O to 1 Mo and 1 Si": 6, "N to 1 Mo": 4, "N to 1 Si": 1}, "bonds_to_the_slab_Å": {"N–Mo": "1.86 to 2.10", "N–Si": "1.79 to 1.94", "O–Mo": "2.17 to 2.19", "O–Si": "1.83 to 1.85"}, "to_the_nearest_other_copy_Å": "2.59 to 3.11", "mean_bader_charge_e": -1.1, "work_function_eV": 5.56, "largest_move_of_a_slab_atom_Å": 0.23, "the_last_copy_is_bonded": "N to 1 Si", "the_last_copy's_wavenumbers_cm-1": "60 133 280 292 495 1561", "structure_Å": "N 1.38 2.91 1.33; O -0.02 3.11 1.48; N 6.22 7.18 1.36; O 4.83 7.53 1.50; N 7.53 1.74 1.37; O 8.92 1.39 1.50; N 1.73 8.97 1.86; O 1.70 8.99 3.03; N 4.41 1.66 1.88; O 4.56 1.86 3.01; N -2.52 7.19 1.88; O -2.44 6.75 2.95; N 9.63 4.23 1.32; O 8.25 4.59 1.45; N 4.11 4.69 1.32; O 5.50 4.34 1.45; N 0.36 6.02 1.35; O 1.76 5.83 1.49; N 5.80 10.38 1.88; O 5.61 10.34 3.03; N -3.49 10.26 2.10; O -3.16 9.47 2.92"}}, {"copies": 12, "per_nm²": 9.6, "each_further_copy_eV": {"rev-vdW-DF2": -0.67, "r²SCAN+rVV10": -0.4, "optB88-vdW": -0.7, "RPBE": -0.21, "range": "0.49 eV, 99% of their mean size (0.30 eV without RPBE)", "signs": "agree"}, "mean_of_all_copies_eV": {"rev-vdW-DF2": -2.19, "r²SCAN+rVV10": -2.13, "optB88-vdW": -2.17, "RPBE": -1.45}, "in_rev-vdW-DF2": {"copies_by_their_bonds": {"N to 1 Mo": 5, "N to 1 Mo and 1 Si; O to 1 Mo and 1 Si": 4, "N to 1 Si": 2, "N to 1 Mo and 1 Si; O to 1 Si": 1}, "bonds_to_the_slab_Å": {"N–Mo": "1.87 to 2.23", "N–Si": "1.79 to 1.99", "O–Mo": "2.16 to 2.18", "O–Si": "1.72 to 1.83"}, "to_the_nearest_other_copy_Å": "2.07 to 2.91", "mean_bader_charge_e": -0.94, "work_function_eV": 5.77, "largest_move_of_a_slab_atom_Å": 0.31, "the_last_copy_is_bonded": "N to 1 Mo and 1 Si; O to 1 Mo and 1 Si", "the_last_copy's_wavenumbers_cm-1": "330 388 477 510 610 807", "structure_Å": "N 1.87 5.71 1.35; O 0.48 6.06 1.42; N -0.20 3.26 1.36; O 1.18 2.88 1.49; N 8.77 1.40 1.48; O 7.36 1.11 1.73; N -2.50 7.10 1.89; O -2.33 6.83 3.01; N 1.92 8.82 1.82; O 2.17 8.73 2.96; N -3.31 10.03 2.29; O -3.83 9.22 3.00; N -1.35 9.46 1.96; O -0.73 9.09 2.91; N 5.79 10.47 1.88; O 5.60 10.54 3.02; N 4.38 1.69 1.87; O 4.55 1.99 2.98; N 6.22 7.17 1.34; O 4.84 7.53 1.49; N 8.49 3.80 1.84; O 8.40 4.13 2.94; N 4.16 4.69 1.33; O 5.56 4.34 1.39"}}, {"copies": 14, "per_nm²": 11.2, "each_further_copy_eV": {"rev-vdW-DF2": 0.25, "r²SCAN+rVV10": 0.63, "optB88-vdW": 0.28, "RPBE": 0.77, "range": "0.52 eV, 108% of their mean size (0.38 eV without RPBE)", "signs": "agree"}, "mean_of_all_copies_eV": {"rev-vdW-DF2": -1.84, "r²SCAN+rVV10": -1.73, "optB88-vdW": -1.82, "RPBE": -1.13}, "in_rev-vdW-DF2": {"copies_by_their_bonds": {"N to 1 Mo": 6, "N to 1 Si": 3, "N to 1 Mo and 1 Si; O to 1 Mo and 1 Si": 2, "N to 2 Si": 2, "N to 1 Mo and 2 Si": 1}, "bonds_to_the_slab_Å": {"N–Mo": "1.87 to 2.20", "N–Si": "1.79 to 2.21", "O–Mo": "2.15 to 2.18", "O–Si": "1.81 to 1.83"}, "to_the_nearest_other_copy_Å": "2.27 to 2.86", "mean_bader_charge_e": -0.71, "work_function_eV": 5.78, "largest_move_of_a_slab_atom_Å": 0.27, "the_last_copy_is_bonded": "N to 1 Mo", "the_last_copy's_wavenumbers_cm-1": "91 132 455 465 491 1750", "structure_Å": "N 7.57 0.17 1.32; O 7.33 0.21 2.54; N 4.12 4.73 1.32; O 5.51 4.38 1.45; N 8.29 3.17 1.92; O 8.04 3.23 3.06; N -0.51 8.29 1.75; O -0.56 8.42 2.94; N 1.23 4.72 1.88; O 1.59 4.69 2.99; N 0.40 2.32 1.44; O 0.37 2.31 2.66; N 9.83 1.14 2.08; O 9.42 0.84 3.14; N -3.01 7.36 1.89; O -3.28 7.53 3.01; N 2.11 8.07 1.77; O 2.21 7.73 2.88; N -1.98 5.28 2.06; O -1.09 5.39 2.84; N 5.97 10.04 1.85; O 5.90 9.72 2.97; N 6.20 7.17 1.28; O 4.81 7.53 1.41; N -3.51 10.60 2.07; O -3.09 10.18 3.10; N 4.53 1.72 1.89; O 4.67 1.91 3.03"}}, {"copies": 15, "per_nm²": 12.0, "mean_of_all_copies_eV": {"rev-vdW-DF2": -1.73, "r²SCAN+rVV10": -1.62, "optB88-vdW": -1.72, "RPBE": -0.99}, "in_rev-vdW-DF2": {"copies_by_their_bonds": {"N to 1 Mo": 6, "N to 2 Si": 4, "N to 1 Mo and 1 Si; O to 1 Mo and 1 Si": 2, "N to 1 Si": 2, "N to 1 Mo and 2 Si": 1}, "bonds_to_the_slab_Å": {"N–Mo": "1.86 to 2.19", "N–Si": "1.76 to 2.27", "O–Mo": "2.16 to 2.18", "O–Si": "1.81 to 1.83"}, "to_the_nearest_other_copy_Å": "2.20 to 2.73", "mean_bader_charge_e": -0.77, "work_function_eV": 5.96, "largest_move_of_a_slab_atom_Å": 1.28, "the_last_copy_is_bonded": "N to 1 Mo", "the_last_copy's_wavenumbers_cm-1": "89 167 469 472 505 1756", "structure_Å": "N 7.50 0.13 1.26; O 7.26 0.15 2.48; N 4.21 4.86 1.35; O 5.58 4.43 1.47; N 8.29 3.15 1.89; O 8.05 3.20 3.03; N -0.48 8.24 1.74; O -0.51 8.32 2.93; N 1.04 5.05 1.93; O 1.43 5.29 3.00; N -0.06 2.44 1.80; O -0.45 2.72 2.93; N 9.70 1.06 2.02; O 9.28 0.78 3.08; N -3.01 7.40 1.87; O -3.24 7.56 2.99; N 2.18 8.12 1.76; O 2.34 7.90 2.89; N -2.08 5.29 1.99; O -1.23 5.40 2.82; N 5.86 10.00 1.82; O 5.82 9.72 2.95; N 6.22 7.21 1.27; O 4.82 7.56 1.38; N 2.52 2.87 2.17; O 2.58 2.99 3.39; N -3.56 10.57 1.93; O -3.15 10.25 3.03; N 4.79 1.53 1.90; O 4.98 1.59 3.05"}}], "denser_layers": "The search stopped once further copies bound over 3.5 eV more weakly than a lone one on PET-MAD. The last rows may lie past any real saturation.", "unevenness": "In rev-vdW-DF2 these counts lie above patches of a thinner and a denser layer: 14 (0.29 eV a cell). Either the copies gather into islands, or the denser layer rebuilds the face, or the cell or the search missed a lower arrangement.", "lower_structures": ["In rev-vdW-DF2, with 1 in the cell, a start in which a copy broke up ended 2.41 eV a cell lower, so that layer is at best metastable.", "In rev-vdW-DF2, with 8 in the cell, a start in which a copy broke up ended 1.74 eV a cell lower, so that layer is at best metastable.", "In rev-vdW-DF2, with 14 in the cell, a start in which two copies came within bonding distance ended 0.97 eV a cell lower, so that layer is at best metastable."], "whether_the_methods_agree_on_further_copies": {"margin_eV": 0.05, "on_each_member's_sign": {"agree": 8, "disagree": 0}, "on_each_pair's_order": {"agree": 24, "disagree": 4}}, "doubts": ["Some of these results are doubtful; see the notes after them."], "notes_on_the_results": {"doubts": ["With 15 in the cell, atoms of the slab move by up to 1.3 Å, which the listed structures don't show. So those energies include a lifting of atoms or a rebuilding of the face, which wasn't searched for itself. They can lie several eV a cell above the lowest, so no further copy's energy is listed between such a row and the next."]}, "run_times": ["a search for a fragment's layers with the learned potential PET-MAD (118 atoms): 3,921 s on 16 vCPUs (AMD EPYC).", "anneals by molecular dynamics, and relaxations with a learned potential, and not DFT, 9 runs (86 to 114 atoms): 94 to 162 s each on one shared H100.", "relaxations with a learned potential, and not DFT, 9 runs (86 to 114 atoms): 1 to 5 s each on one shared H100.", "rev-vdW-DF2 relaxation of a slab in our DFT code, 36 runs (84 to 114 atoms): 23 to 666 s each on 16 vCPUs (AMD EPYC, Intel Xeon).", "rev-vdW-DF2 single point on a slab in our DFT code, with a search for lower electronic states, 11 runs (84 to 114 atoms): 35 to 930 s each on 16 vCPUs (AMD EPYC, Intel Xeon).", "r²SCAN+rVV10 single point on a slab in our DFT code, with a search for lower electronic states, 10 runs (84 to 114 atoms): 122 to 609 s each on 16 vCPUs (AMD EPYC, Intel Xeon).", "optB88-vdW single point on a slab in our DFT code, with a search for lower electronic states, 10 runs (84 to 114 atoms): 33 to 246 s each on 16 vCPUs (AMD EPYC, Intel Xeon).", "RPBE single point on a slab in our DFT code, with a search for lower electronic states, 10 runs (84 to 114 atoms): 27 to 101 s each on 16 vCPUs (AMD EPYC, Intel Xeon).", "rev-vdW-DF2 force constants of an adsorbate by finite differences in our DFT code, 9 runs (86 to 114 atoms): 164 to 345 s each on 16 vCPUs (AMD EPYC, Intel Xeon)."]}